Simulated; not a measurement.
{"formula": "NaMn2InBr6", "space_group": "C2/c", "property": "Bader charges", "method": {"name": "r²SCAN+U+rVV10 (U = 1.7 eV on Mn), with Bader's analysis of the density", "program": "our DFT code", "known_error": "In our tests on over 100 crystals, our DFT code's and VASP's mean charges of an element differed by 0.01 e in the median, and by about 0.3 e at most, in perchlorates, where our DFT code's match a calculation with all the electrons."}, "notes": ["A Bader charge is not an oxidation state: in a salt it's usually smaller, and in an alloy it also counts how the atoms share the space.", "Our own script averages the atoms' charges, and gives any maximum of the density on a bond between two like atoms of a non-metal or metalloid to those atoms.", "The remaining notes are on the crystal's structure and ground state.", "In our tests on five chlorides and bromides, the gap in r²SCAN with a U was up to 1.5 eV too narrow.", "r²SCAN+U+rVV10 can choose the wrong magnetic order, or give one to a crystal that really has none."], "values": {"mean_charges_e": {"Na": 0.88, "Mn": 1.32, "In": 0.74, "Br": -0.71}, "mean_basin_volumes_Å3": {"Na": 9.8, "Mn": 15.4, "In": 31.0, "Br": 42.4}}, "structure": {"cell": {"a": 13.818, "b": 13.41, "c": 7.172, "beta": 97.9}, "sites": [["Na", "4e", 0, 0.224, 0.25], ["Mn", "8f", 0.1897, 0.0895, 0.7943], ["In", "4e", 0, 0.5898, 0.25], ["Br", "8f", 0.1193, 0.2341, 0.6112], ["Br", "8f", 0.1297, 0.3897, 0.1573], ["Br", "8f", 0.1348, 0.0722, 0.1199]], "relaxed_in": "r²SCAN+U+rVV10 (U = 1.7 eV on Mn)", "starting_structure": "a calculated one from the Alexandria database"}, "ground_state": {"method": "r²SCAN+U+rVV10", "program": "our DFT code", "energy_above_hull_meV_per_atom": 95, "magnetic_order": "antiferromagnetic"}, "run_times": {"this_property": ["Our DFT code, r²SCAN+U+rVV10 single point with Bader charges (40 atoms, 32 k-points, spin-polarised): 2.4 min on 16 vCPUs (Intel Xeon)."]}}